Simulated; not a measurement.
{"formula": "BaAgSn3", "space_group": "I4mm", "property": "surface energy and work function", "of": {"face": "(0 0 1)", "terminations": ["Ba, with Sn at 1.17 Å beneath it as cut", "Ag, with 2 Sn at 1.26 Å beneath it as cut"]}, "method": {"name": "r²SCAN on a slab", "program": "dft", "known_error": "In our r²SCAN tests, work functions were 0.2 eV too low on average and up to 0.7 (37 faces of 16 crystals), and five elements' mean surface energies within 21% of measurement; compounds' are untested."}, "notes": ["The surface stress is rough: in our test on one face of a metal, it went from 0.8 to 1.9 N/m with the mesh and the thickness.", "The cut breaks 15.6 Ba–Ag (3.91 Å), 15.6 Ba–Sn (3.80 Å) and 3.9 Ag–Sn (2.75 Å) bonds per nm², for the two new faces together.", "The slab's two sides differ, so its energy and stress are their means, and any pair of numbers is in the order of the terminations.", "The slab is bare and stoichiometric. A learned potential (PET-OMat) chose its cut and starting positions, from which r²SCAN relaxed it, with its middle held. A reconstruction may have been missed, and no other thickness was tried.", "The values leave out spin–orbit coupling."], "structure": {"cell": {"a": 5.059, "c": 11.349}, "sites": [["Ba", "2a", 0, 0, 0], ["Ag", "2a", 0, 0, 0.3607], ["Sn", "2a", 0, 0, 0.6031], ["Sn", "4b", 0, 0.5, 0.2497]], "relaxed_in": "r²SCAN", "starting_structure": "a calculated one from the Open Quantum Materials Database", "slab": {"atoms": 15, "thickness_A": 17.0, "surface_cell": {"a": 5.06, "b": 5.06, "gamma": 90.0}}}, "values": {"mean_surface_energy_J_per_m2": 0.62, "work_function_eV": [1.95, 4.17], "mean_tensile_surface_stress_averaged_over_directions_N_per_m": 0.0, "outer_atoms_move_out_from_slab_middle_A": [{"Ba": -0.35}, {"Ag": -0.18}]}, "ground_state": {"method": "r²SCAN", "program": "dft", "energy_above_hull_meV_per_atom": 0, "magnetic_order": "none"}, "notes_on_the_results": {"notes": ["Another cut of this face gives 0.69 J/m², as the mean of its two sides."]}, "run_times": {"this_property": ["The learned potential PET-OMat, first guess at the structure, which DFT may not use (5 atoms): 8 s on 4 vCPUs (Intel Xeon).", "The learned potential PET-OMat, screening and relaxations of candidate slabs, 3 runs (at most 112 atoms): from 29 s (1 face) to 3.3 min (12 faces) on 16 vCPUs, summing to 4.7 min.", "r²SCAN relaxation in a fixed cell, 5 runs (cell with vacuum): from 35 s (15 atoms, 64 k-points, 4 steps) to 2.5 min (30 atoms, 24 k-points, 5 steps) on 16 vCPUs, summing to 7.1 min.", "r²SCAN single point, 7 runs: from 33 s (15 atoms, 121 k-points, cell with vacuum) to 2.1 min (10 atoms, 810 k-points) on 16 vCPUs, summing to 9.1 min.", "r²SCAN single point, 3 runs (5 atoms): from 56 s (1,452 k-points) to 1.9 min (1,584 k-points) on 4 vCPUs (AMD EPYC), summing to 4.0 min.", "Together these used 5.8 vCPU-hours.", "These runs were for 5 cuts of its faces together."]}}